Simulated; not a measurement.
{"formula": "Fe3Co2Rh2", "space_group": "R-3m", "property": "relaxed structure and formation energy", "method": {"name": "r²SCAN", "program": "dft", "known_error": "On magnetic metals in our tests, it missed measured formation enthalpies by 0.08 eV per atom and volumes by 2% on average. Its competing phases and elements may have used any of our builds. Put on one zero, their energies agreed within 0.13 meV per atom in nine of ten, but about one magnetic run in fifty ended in another state."}, "notes": ["A learned potential took the relaxation's first steps, and DFT finished it. No distortion of lower symmetry was looked for, except any that an order of spins or orbitals brings, so the crystal may be unstable against one.", "The hull is built from a list of measured and predicted phases of these elements, in the same method. Most of those were relaxed by a learned potential and then loosely by DFT, which in a few left the potential's cell as it was.", "In our tests the cohesive energies of 22 transition metals missed by 0.4 eV per atom on average, and a compound carries its elements' errors in proportion.", "The states at the Fermi level are averaged over about 0.1 eV.", "A label such as Fe1 counts that element's sites, in the structure's order.", "The formation energy is relative to ferromagnetic bcc Fe, ferromagnetic fcc Co (lower in r²SCAN than its usual form) and fcc Rh.", "Our list of phases has no other structure of this formula, so none was compared.", "r²SCAN puts the magnetic metals Cr, Fe and Co too low in energy beside many of their compounds, so one that has been made can seem unstable, most of all where that element is among its competing phases. In our tests, the formation energies of CoSb, Co₂P, Zr₂Co, HfCo₂, FeGe, FeSi and Cr₃Si lay about 0.1 to 0.2 eV per atom above measured ones, but those of Pt's alloys with Cr or Fe (CrPt₃, FePt, FePt₃ and Fe₃Pt) lay about as far below.", "The calculation leaves out spin–orbit coupling, which is strong on Rh, and can change or remove the moments, and with them the order and any gap.", "r²SCAN can give a metal moments that are too large, or that the real one lacks, and can choose the wrong order."], "values": {"formation_energy_eV_per_atom": -0.16, "energy_above_hull_meV_per_atom": 39, "cohesive_energy_eV_per_atom": 5.06, "band_gap_eV": 0.0, "states_at_fermi_level_per_eV_per_atom": 0.56, "unenhanced_sommerfeld_coefficient_mJ_per_K2_per_mol_of_atoms": 1.32, "density_g_per_cm3": 9.3, "volume_Å3_per_atom": 12.53, "magnetic_order": "ferromagnetic", "kind_of_order_is_decided_in_this_method": true, "net_moment_μB_per_formula_unit": 15.19, "dimensions_of_bonding": 3, "is_polar": false, "nearest_neighbours_Å": {"Fe–Fe": 2.4, "Fe–Co": 2.49, "Fe–Rh": 2.54}, "neighbours": {"Fe1": "2 Co at 2.49 Å, 6 Rh at 2.54 Å and 6 Fe at 2.97 Å", "Fe2": "4 Fe (1 at 2.40 and 3 at 2.97 Å), 6 Co (3 at 2.49 and 3 at 2.92 Å) and 4 Rh (3 at 2.55 and 1 at 2.62 Å)", "Co": "7 Fe (4 at 2.49 and 3 at 2.92 Å), 3 Co at 2.57 Å and 4 Rh (1 at 2.58 and 3 at 2.89 Å)", "Rh": "7 Fe (3 at 2.54, 3 at 2.55 and 1 at 2.62 Å), 4 Co (1 at 2.58 and 3 at 2.89 Å) and 3 Rh at 2.94 Å"}, "lowest_mixture_of_other_formulas": [{"formula": "FeRh", "space_group": "Pm-3m", "share_of_atoms": 0.44, "formation_energy_eV_per_atom": -0.235, "structure_is_from": "the Materials Project"}, {"formula": "FeCo", "space_group": "Pm-3m", "share_of_atoms": 0.418, "formation_energy_eV_per_atom": -0.219, "structure_is_from": "the Materials Project"}, {"formula": "Co7Rh6", "space_group": "R-3m", "share_of_atoms": 0.143, "formation_energy_eV_per_atom": -0.029, "structure_is_from": "our own calculations"}], "energy_above_that_mixture_meV_per_atom": 39}, "structure": {"cell": {"a": 4.132, "c": 17.792}, "sites": [["Fe", "3a", 0, 0, 0], ["Fe", "6c", 0, 0, 0.4325], ["Co", "6c", 0, 0, 0.1398], ["Rh", "6c", 0, 0, 0.285]], "relaxed_in": "r²SCAN", "before_relaxation": {"source": "a calculated one from the Alexandria database", "space_group": "R-3m", "cell": {"a": 4.153, "c": 17.809}, "sites": [["Fe", "3a", 0, 0, 0], ["Fe", "6c", 0, 0, 0.434], ["Co", "6c", 0, 0, 0.1384], ["Rh", "6c", 0, 0, 0.285]]}}, "run_times": {"relaxation_and_ground_state": ["The learned potential PET-OMat, first guess at the structure, which DFT may not use (7 atoms): 8 s on 4 vCPUs (Intel Xeon).", "r²SCAN single point, 10 runs (7 atoms): from 6 s (108 k-points, spin-polarised) to 23 s (500 k-points, spin-polarised, light settings) on 4 vCPUs (Intel Xeon), summing to 2.5 min.", "r²SCAN single point, 15 runs (spin-polarised): from 6 s (14 atoms, 250 k-points, light settings) to 37 s (28 atoms, 216 k-points, light settings) on 16 vCPUs, summing to 3.6 min.", "r²SCAN relaxation, 3 runs (spin-polarised): from 11 s (7 atoms, 500 k-points, 6 steps) to 27 s (14 atoms, 240 k-points, 7 steps) on 16 vCPUs (AMD EPYC), summing to 57 s.", "r²SCAN single point with band energies (7 atoms, 1,323 k-points, bands at 264 k-points, spin-polarised): 30 s on 16 vCPUs (Intel Xeon).", "Together these used 92 vCPU-minutes."]}}